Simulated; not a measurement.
{"formula": "Zr6CCl14", "space_group": "Cmce", "property": "elastic stiffness", "method": {"name": "r²SCAN, from the stresses under strains of about 1% with the atoms relaxed, at 0 K", "program": "dft", "known_error": "In our tests of r²SCAN on semiconductors and insulators without moments, the bulk modulus was typically 6% from the measured one (167 crystals), and the shear modulus 4%, mostly too high (57)."}, "notes": ["The constants are the independent ones, in Voigt's notation, with x along a and y in the plane of a and b.", "The first three moduli are a polycrystal's, as Hill's means of Reuss's and Voigt's bounds, and they give the sound speeds and the Debye temperature. The hydrostatic bulk modulus is a single crystal's, in the limit of zero pressure. The minimum conductivity is Cahill's estimate of what vibrations alone would carry in the same solid fully disordered, at high temperature, and isn't the crystal's.", "An elastically stable crystal can still have unstable vibrations.", "The remaining notes are on the crystal's structure and ground state.", "The gap of a halide in r²SCAN is typically 25 to 35% too narrow, by our tests."], "structure": {"cell": {"a": 14.171, "b": 12.741, "c": 11.577}, "sites": [["Zr", "8f", 0, 0.1466, 0.106], ["Zr", "16g", 0.1157, 0.0696, 0.8829], ["C", "4a", 0, 0, 0], ["Cl", "8d", 0.2504, 0, 0], ["Cl", "8e", 0.25, 0.3493, 0.25], ["Cl", "8f", 0, 0.1579, 0.7376], ["Cl", "16g", 0.1237, 0.0883, 0.2486], ["Cl", "16g", 0.1243, 0.242, 0.991]], "relaxed_in": "r²SCAN", "starting_structure": "a measured one from the Crystallography Open Database"}, "values": {"bulk_modulus_GPa": 24.2, "shear_modulus_GPa": 16.7, "young_modulus_GPa": 40.8, "poisson_ratio": 0.22, "elastically_stable": true, "elastic_constants_GPa": {"C11": 55.0, "C12": 8.1, "C13": 17.9, "C22": 36.5, "C23": 17.5, "C33": 43.0, "C44": 22.9, "C55": 23.2, "C66": 12.0}, "density_g_per_cm3": 3.35, "hydrostatic_bulk_modulus_GPa": 23.8, "bulk_modulus_bounds_GPa": [23.8, 24.6], "shear_modulus_bounds_GPa": [15.8, 17.7], "universal_anisotropy_index": 0.63, "bulk_over_shear_modulus": 1.45, "young_moduli_along_x_y_z_GPa": [47.5, 29.4, 30.9], "linear_compressibilities_along_x_y_z_per_TPa": [11.9, 19.9, 10.2], "longitudinal_sound_speed_km_per_s": 3.73, "transverse_sound_speed_km_per_s": 2.23, "mean_sound_speed_km_per_s": 2.47, "debye_temperature_K": 252, "minimum_lattice_thermal_conductivity_W_per_m_K": 0.53}, "ground_state": {"method": "r²SCAN", "program": "dft", "energy_above_hull_meV_per_atom": 0, "magnetic_order": "none"}, "run_times": {"this_property": ["r²SCAN relaxation in a fixed cell for the elastic constants, 7 runs (42 atoms, 3×3×3 k-mesh): from 31 s to 93 s (both of those: 5 steps) on 16 vCPUs, summing to 6.7 min."]}}